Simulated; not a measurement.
{"formula": "BaCu4As2", "space_group": "R-3m", "property": "Seebeck coefficient against doping and temperature", "of": {"carriers": "electrons"}, "method": {"name": "Boltzmann equation at a constant relaxation time, on r²SCAN's bands with spin–orbit coupling", "program": "The DFT code and BoltzTraP2 26.3.1", "known_error": "In our tests on six undoped semimetals at 300 K, it had the wrong sign in four, and missed the measured coefficients by 9 to 177 μV/K. In later tests with the DFT code on ScAs and WSi₂, whose bands overlap by over 1 eV, it had the right signs, and missed their small coefficients by up to 7 μV/K. Our only test on a doped crystal whose bands overlap by over 0.1 eV in r²SCAN was Cu₃SbSe₄, which is really a semiconductor, and there it missed measured coefficients by up to 340 μV/K. Our checks add no k-points between the lines that a note describes, so a value can occasionally be off by several times what they show, above all where many bands cross near an edge, as in a supercell."}, "notes": ["Each mass is that of one parabolic band with as many electrons and the same conductivity or Seebeck coefficient. Those are of the electrons alone, and count the undoped crystal's own among them.", "The values without an axis are for grains of all orientations side by side.", "While one sign of carrier conducts, the coefficient depends on how the relaxation time changes with energy, and not on its length. The second set of values has scattering in proportion to the density of states, which in doped crystals missed measurements by more, nearly always falling short, and sometimes had the wrong sign. Among undoped semimetals it had the measured sign in CoSi, NbP, NbAs, TaAs and ScAs, but on r²SCAN's bands not in Fe₂VAl.", "Doping only moves the Fermi level in the static crystal's bands, which is crude at 10²¹ per cm³. Phonon drag and polarons are left out, and whether the crystal can be so doped or so heated isn't calculated.", "The remaining notes are on the crystal's structure and ground state.", "A real form can lie above another if it is made at high pressure or temperature. DFT can also misrank two forms, as r²SCAN puts rutile above anatase, and hcp Co above bcc."], "caution": "Some of these results are doubtful; see the notes after them.", "structure": {"cell": {"a": 4.189, "c": 24.705}, "sites": [["Ba", "3a", 0, 0, 0], ["Cu", "6c", 0, 0, 0.1445], ["Cu", "6c", 0, 0, 0.4442], ["As", "6c", 0, 0, 0.2428]], "relaxed_in": "r²SCAN", "starting_structure": "a measured one from the Crystallography Open Database"}, "values": {"net_doping_per_cm3": [1e+18, 1e+19, 1e+20, 1e+21], "seebeck_coefficient_microvolt_per_K": {"300 K": [-5, -5, -5, -7], "600 K": [-5, -5, -6, -11], "900 K": [-4, -4, -5, -11]}, "seebeck_coefficient_with_scattering_by_density_of_states_microvolt_per_K": {"300 K": [-16, -16, -13, 13], "600 K": [-12, -12, -11, -1], "900 K": [-12, -12, -11, -10]}, "seebeck_coefficient_by_axis_microvolt_per_K": {"a": {"300 K": [1, 1, 0, -2], "600 K": [7, 7, 6, -1], "900 K": [14, 14, 13, 5]}, "c": {"300 K": [-19, -19, -19, -18], "600 K": [-38, -38, -37, -33], "900 K": [-53, -53, -52, -46]}}, "conductivity_over_relaxation_time_1e18_per_ohm_m_s": {"300 K": [170, 170, 170, 180], "600 K": [170, 170, 170, 180], "900 K": [180, 180, 180, 190]}, "conductivity_over_relaxation_time_by_axis_1e18_per_ohm_m_s": {"a": {"300 K": [180, 180, 180, 190], "600 K": [190, 190, 190, 190], "900 K": [200, 200, 200, 190]}, "c": {"300 K": [140, 140, 140, 170], "600 K": [140, 140, 150, 170], "900 K": [150, 150, 150, 170]}}, "undoped_seebeck_coefficient_microvolt_per_K": {"300 K": -5, "600 K": -5, "900 K": -4}, "undoped_seebeck_coefficient_with_scattering_by_density_of_states_microvolt_per_K": {"300 K": -16, "600 K": -12, "900 K": -12}, "undoped_seebeck_coefficient_by_axis_microvolt_per_K": {"a": {"300 K": 1, "600 K": 7, "900 K": 14}, "c": {"300 K": -19, "600 K": -38, "900 K": -53}}, "undoped_conductivity_over_relaxation_time_1e18_per_ohm_m_s": {"300 K": 170, "600 K": 170, "900 K": 180}, "undoped_conductivity_over_relaxation_time_by_axis_1e18_per_ohm_m_s": {"a": {"300 K": 180, "600 K": 190, "900 K": 200}, "c": {"300 K": 140, "600 K": 140, "900 K": 150}}, "undoped_carriers_of_each_sign_per_cm3": {"300 K": 1.4e+21, "600 K": 1.5e+21, "900 K": 1.6e+21}, "fermi_level_above_the_conduction_band_bottom_eV": {"300 K": [0.47, 0.47, 0.47, 0.55], "600 K": [0.47, 0.47, 0.48, 0.55], "900 K": [0.47, 0.47, 0.48, 0.55]}, "conductivity_mass_in_electron_masses": {"300 K": [0.41, 0.41, 0.41, 0.46], "600 K": [0.43, 0.43, 0.43, 0.48], "900 K": [0.46, 0.46, 0.46, 0.5]}, "seebeck_mass_in_electron_masses": {"300 K": [0.9, 0.9, 0.91, 1.0], "600 K": [0.94, 0.94, 0.95, 1.0], "900 K": [0.96, 0.96, 0.97, 1.0]}, "highest_power_factor_over_relaxation_time_1e10_W_per_m_K2_s": {"300 K": 0.94, "600 K": 2.2, "900 K": 2.2}, "doping_at_that_power_factor_per_cm3": {"300 K": 1e+21, "600 K": 1e+21, "900 K": 1e+21}, "seebeck_coefficient_at_that_power_factor_microvolt_per_K": {"300 K": -7, "600 K": -11, "900 K": -11}, "overlap_of_these_bands_eV": 0.96}, "ground_state": {"method": "r²SCAN", "program": "dft", "energy_above_hull_meV_per_atom": 47, "magnetic_order": "none"}, "notes_on_the_results": {"notes": ["The undoped crystal's own electrons and holes change the coefficient by 10 μV/K or more up to 10²¹ per cm³ at 300 K, up to 10²¹ at 600 K and up to 10²¹ at 900 K, and the second set's often at heavier doping and lower temperature too. Those values hang on the overlap, and on giving electrons and holes the same relaxation time. r²SCAN can close a real gap.", "The bands have an overlap of 0.96 eV, against an overlap of 0.94 eV without spin–orbit coupling. A narrow gap or an overlap can change much with the method, and these results with it.", "Within 0.3 eV of their bottom, the conduction bands have minima at the zone-boundary point k = (0, 0.5, 1) (3 valleys). Here k is in the reciprocal axes of the conventional cell. Valleys with a barrier of under 15 meV between them count as one. Where two bands cross, the interpolation can make the crossing look like a valley.", "The sums count the calculated bands' states within 1.2 eV of the band edges, with BoltzTraP2's limit on the Fermi function's argument (fd._FD_XMAX) set to 60. For the second set, our script finds the mean squared velocity at each energy in bins of 0.005 meV, on up to eight randomly shifted k-meshes.", "BoltzTraP2 interpolated the bands from 3,135 k-points that symmetry leaves distinct, and misses further points in and around the overlap by about 1 meV. The crystal's lattice planes lie up to 8.2 Å apart, so each k-point near a band edge was put on a line of 16 across the zone, at right angles to those planes. As a check, the sums were repeated with lines of half as many, and with a Fourier series that is smoother from one line to the next, and on a coarser mesh of the interpolated bands, each time with other random shifts. That changes the given tables of Seebeck coefficients and conductivities by 1% or less, with a coefficient's size taken as at least 86 μV/K and at most 500.", "If the real crystal has a gap, even HSE06 may leave it too narrow or closed, since the structure was relaxed without one, which can move the bonds that set it.", "The undoped values hang on the overlap, and the coefficient above all on the assumption that electrons and holes have the same relaxation time.", "The highest power factor is sought among the dopings of 10¹⁷ to 10²¹ per cm³ that give the coefficient the carriers' own sign, and leave the Fermi level within 0.5 eV of the overlap. At 300, 600 and 900 K it is still rising at one of those limits. At 300, 600 and 900 K its coefficient is under 100 μV/K in size, so the carriers' own conduction of heat would leave a poor thermoelectric.", "The remaining notes are on the crystal's structure and ground state.", "Another structure of this formula, one from Alexandria in space group Cmmm, lies 29 meV per atom below the crystal."]}, "run_times": {"this_property": ["r²SCAN+SOC single point with band energies, 4 runs (7 atoms, 400 k-points): from 18 s (bands at 48 k-points) to 45 s (bands at 283 k-points) on 16 vCPUs (AMD EPYC), summing to 2.4 min.", "r²SCAN+SOC single point with band energies, 10 runs (7 atoms, 400 k-points): from 2.3 min to 5.8 min (both of those: bands at 235 k-points) on 4 vCPUs (Intel Xeon), summing to 40 min.", "BoltzTraP2, band interpolation and Boltzmann transport, 2 runs (7 atoms, 8 bands, 3,135 irreducible k-points): 3.1 to 3.8 min each on 16 vCPUs (AMD EPYC).", "BoltzTraP2, band interpolation and Boltzmann transport, 2 runs (7 atoms, 8 bands): 83 s (3,135 irreducible k-points) and 2.6 min (2,023 irreducible k-points) on 4 vCPUs.", "BoltzTraP2, band interpolation and search for valleys (7 atoms, 8 bands, 792 irreducible k-points): 31 s on 4 vCPUs (Intel Xeon).", "Together these used 5.5 vCPU-hours."]}}